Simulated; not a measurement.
{"series": "A free film of polar orthorhombic (Pca2₁) Hf0.5Zr0.5O2 with (001) faces, 4 layers of cations thick, bare", "what_changes": "the strain", "about": "These values are gathered from the members' own records, and the series may have further members that aren't given here. A pair of members is compared in the methods that have both. The methods disagree on it if two put it in opposite orders, each by more than any stated margin, and it's otherwise too close to tell if one is within that margin. Signs are counted likewise. A percentage is null where the mean size is within the margin. Agreement between methods doesn't show that they're right.", "quantities": [{"quantity": "the film's energy over the compound's usual crystal, in meV per cation", "methods_and_checks": ["Single points, in VASP unless another code is named, on r²SCAN+rVV10 structures that the learned potential PET-MAD searched, at 0 K with static nuclei. One-shot HSE06 is HSE06's energy and levels on r²SCAN+rVV10's orbitals, without self-consistency. r²SCAN+rVV10's bare surface energies, as means over Wulff shapes, against 17 measured on oxides, nearly all by calorimetry on powders: 28% off on average (our mark is 25%), and 7 are too large in size; the changes between them are 79% off (mark 50%), and 37 of 49 go the right way. This missed our marks. The measurements disagree too: monoclinic ZrO2 has 3.45 J/m² by its heat of solution (Radha et al., 2009), and 1.93 by that of adsorbing water (Drazin and Castro, 2015). r²SCAN+rVV10's shifts of the outer atoms, against 18 from diffraction on TiO2, Al2O3, MgO and ZnO: 64% off on average (our mark is 40%), and 12 are too large in size; 16 of 18 have the right sign. This missed our marks. A search with twice the effort, from another seed, found a lower form, by over 0.02 J/m², in 0 of 40 bare films that keep their phase. The largest gain was 0.00 J/m², or 0% of their mean surface energy. The records give the forms so found, but a film with no such start may have missed as much."], "members": [{"member": "at its crystal's own lattice", "note": "It has left its phase, as it was cut.", "r²SCAN+rVV10": 779.0, "r²SCAN": 677.7, "PBEsol": 656.5, "LDA": 771.5, "one-shot HSE06": 627.5, "HSE06": 627.0}, {"member": "with its lattice free", "note": "It has left its phase, as it was cut. DFT relaxed no start in that phase.", "r²SCAN+rVV10": 543.1, "r²SCAN": 448.5, "PBEsol": 420.9, "LDA": 519.4, "one-shot HSE06": 387.6, "HSE06": 387.5}], "agreement": {"margin": 4.0, "all methods": {"on_each_member's_sign": {"agree": 2, "disagree": 0}, "on_each_pair's_order": {"agree": 1, "disagree": 0}}, "r²SCAN against r²SCAN+rVV10": {"on_each_member's_sign": {"agree": 2, "disagree": 0}, "on_each_pair's_order": {"agree": 1, "disagree": 0}, "mean_difference": -97.9, "mean_absolute_difference_as_percent_of_the_mean_size": 14.8, "mean_absolute_difference_in_changes_between_members_as_percent_of_their_mean_size": 2.8}, "PBEsol against r²SCAN+rVV10": {"on_each_member's_sign": {"agree": 2, "disagree": 0}, "on_each_pair's_order": {"agree": 1, "disagree": 0}, "mean_difference": -122.0, "mean_absolute_difference_as_percent_of_the_mean_size": 18.5, "mean_absolute_difference_in_changes_between_members_as_percent_of_their_mean_size": 0.1}, "LDA against r²SCAN+rVV10": {"on_each_member's_sign": {"agree": 2, "disagree": 0}, "on_each_pair's_order": {"agree": 1, "disagree": 0}, "mean_difference": -15.6, "mean_absolute_difference_as_percent_of_the_mean_size": 2.4, "mean_absolute_difference_in_changes_between_members_as_percent_of_their_mean_size": 6.9}, "one-shot HSE06 against r²SCAN+rVV10": {"on_each_member's_sign": {"agree": 2, "disagree": 0}, "on_each_pair's_order": {"agree": 1, "disagree": 0}, "mean_difference": -154.0, "mean_absolute_difference_as_percent_of_the_mean_size": 23.2, "mean_absolute_difference_in_changes_between_members_as_percent_of_their_mean_size": 1.7}, "HSE06 against r²SCAN+rVV10": {"on_each_member's_sign": {"agree": 2, "disagree": 0}, "on_each_pair's_order": {"agree": 1, "disagree": 0}, "mean_difference": -154.0, "mean_absolute_difference_as_percent_of_the_mean_size": 23.3, "mean_absolute_difference_in_changes_between_members_as_percent_of_their_mean_size": 1.5}}}, {"quantity": "the film's gap, in eV", "methods_and_checks": ["Single points, in VASP unless another code is named, on r²SCAN+rVV10 structures that the learned potential PET-MAD searched, at 0 K with static nuclei. One-shot HSE06 is HSE06's energy and levels on r²SCAN+rVV10's orbitals, without self-consistency. The crystals' ionisation energies in HSE06, one-shot or self-consistent, against 9 from photoemission on oxides and GaN: 7% off on average (our mark is 10%), and 3 are too large in size; the changes between them are 71% off (mark 50%), and 24 of 27 go the right way. This missed our marks. A search with twice the effort, from another seed, found a lower form, by over 0.02 J/m², in 0 of 40 bare films that keep their phase. The largest gain was 0.00 J/m², or 0% of their mean surface energy. The records give the forms so found, but a film with no such start may have missed as much. One-shot gaps are wider than self-consistent ones by 10% in TiO2, 32% in CeO2, and within 5% of them in our other compounds that had both."], "members": [{"member": "at its crystal's own lattice", "note": "It has left its phase, as it was cut.", "r²SCAN+rVV10": 4.13, "one-shot HSE06": 5.34, "HSE06": 5.22}, {"member": "with its lattice free", "note": "It has left its phase, as it was cut. DFT relaxed no start in that phase.", "r²SCAN+rVV10": 4.92, "one-shot HSE06": 6.2, "HSE06": 6.08}], "agreement": {"margin": 0.05, "all methods": {"on_each_member's_sign": {"agree": 2, "disagree": 0}, "on_each_pair's_order": {"agree": 1, "disagree": 0}}, "one-shot HSE06 against r²SCAN+rVV10": {"on_each_member's_sign": {"agree": 2, "disagree": 0}, "on_each_pair's_order": {"agree": 1, "disagree": 0}, "mean_difference": 1.25, "mean_absolute_difference_as_percent_of_the_mean_size": 27.5, "mean_absolute_difference_in_changes_between_members_as_percent_of_their_mean_size": 8.9}, "HSE06 against r²SCAN+rVV10": {"on_each_member's_sign": {"agree": 2, "disagree": 0}, "on_each_pair's_order": {"agree": 1, "disagree": 0}, "mean_difference": 1.12, "mean_absolute_difference_as_percent_of_the_mean_size": 24.9, "mean_absolute_difference_in_changes_between_members_as_percent_of_their_mean_size": 8.9}}}, {"quantity": "the vacuum's level beside the polarisation's negative face, over that beside its positive one, in eV", "methods_and_checks": ["Single points, in VASP unless another code is named, on r²SCAN+rVV10 structures that the learned potential PET-MAD searched, at 0 K with static nuclei. One-shot HSE06 is HSE06's energy and levels on r²SCAN+rVV10's orbitals, without self-consistency. It hasn't been checked against measurements. A search with twice the effort, from another seed, found a lower form, by over 0.02 J/m², in 0 of 40 bare films that keep their phase. The largest gain was 0.00 J/m², or 0% of their mean surface energy. The records give the forms so found, but a film with no such start may have missed as much."], "members": [{"member": "at its crystal's own lattice", "note": "It has left its phase, as it was cut.", "r²SCAN+rVV10": 0.0, "r²SCAN": 0.0, "PBEsol": 0.0, "LDA": 0.0}, {"member": "with its lattice free", "note": "It has left its phase, as it was cut. DFT relaxed no start in that phase.", "r²SCAN+rVV10": 0.0, "r²SCAN": 0.0, "PBEsol": 0.0, "LDA": 0.0}], "agreement": {"margin": 0.05, "all methods": {"on_each_member's_sign": {"agree": 0, "disagree": 0, "too_close_to_tell": 2}, "on_each_pair's_order": {"agree": 0, "disagree": 0, "too_close_to_tell": 1}}, "r²SCAN against r²SCAN+rVV10": {"on_each_member's_sign": {"agree": 0, "disagree": 0, "too_close_to_tell": 2}, "on_each_pair's_order": {"agree": 0, "disagree": 0, "too_close_to_tell": 1}, "mean_difference": 0.0, "mean_absolute_difference_as_percent_of_the_mean_size": null, "mean_absolute_difference_in_changes_between_members_as_percent_of_their_mean_size": null}, "PBEsol against r²SCAN+rVV10": {"on_each_member's_sign": {"agree": 0, "disagree": 0, "too_close_to_tell": 2}, "on_each_pair's_order": {"agree": 0, "disagree": 0, "too_close_to_tell": 1}, "mean_difference": 0.0, "mean_absolute_difference_as_percent_of_the_mean_size": null, "mean_absolute_difference_in_changes_between_members_as_percent_of_their_mean_size": null}, "LDA against r²SCAN+rVV10": {"on_each_member's_sign": {"agree": 0, "disagree": 0, "too_close_to_tell": 2}, "on_each_pair's_order": {"agree": 0, "disagree": 0, "too_close_to_tell": 1}, "mean_difference": 0.0, "mean_absolute_difference_as_percent_of_the_mean_size": null, "mean_absolute_difference_in_changes_between_members_as_percent_of_their_mean_size": null}}}]}